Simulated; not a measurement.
{"formula": "Mg2GeS4", "space_group": "Pnma", "property": "point defect", "of": {"defect": "Mg on Ge's site"}, "method": {"name": "HSE06 supercell at one k-point, with the atoms held where r²SCAN left them after a search in PBEsol, and corrected for its size", "program": "VASP 6.6.1, with our DFT code for the band gap and the permittivities, and pydefect 0.10.1 for the correction", "known_error": "This sort of defect wasn't checked systematically, but donors' levels deeper than 0.1 eV were 0.3 eV from measured ones on average, and anion vacancies' 0.5 eV; it binds localised holes less deeply than our study in r²SCAN, by up to 2 eV in the widest gaps."}, "notes": ["Charges from +4 to −2 were calculated, in a supercell of 56 atoms whose images lie 9.6 Å apart. There, at one mean-value k-point, away from Γ, VASP relaxed 30 defect structures with PBEsol, and then, with r²SCAN, the best at each charge that the defect held. A relaxation stops, often at its first step in the second functional, once it is predicted to gain under 4 meV more in the first or 8 meV in the second, and that gain is counted. One that runs out of steps may have up to 50 meV left. The size correction (after Kumagai and Oba) uses a static permittivity of 8.8 to 10.0 by axis.", "This Mg has no valence electron left to give once the defect's charge is −2, so at 0 and +2 the further holes are on the host's atoms. Only the nearest neighbours are listed, so longer bonds may be left out.", "The remaining notes are on the crystal's structure and ground state.", "The gap in r²SCAN is typically 20 to 30% too narrow, by our tests."], "caution": "Some of these results are doubtful; see the notes after them.", "structure": {"cell": {"a": 12.83, "b": 7.463, "c": 6.024}, "sites": [["Mg", "4a", 0, 0, 0], ["Mg", "4c", 0.2307, 0.25, 0.4957], ["Ge", "4c", 0.4107, 0.25, 0.913], ["S", "4c", 0.0685, 0.25, 0.744], ["S", "4c", 0.4075, 0.25, 0.2763], ["S", "8d", 0.167, 0.5179, 0.2492]], "relaxed_in": "r²SCAN", "starting_structure": "a calculated one from the Materials Project"}, "values": {"host_band_gap_eV": 3.5, "stable_charges": [2, 0, -2], "transition_levels": [{"charges": "+2/0", "above_valence_band_eV": 1.15, "below_conduction_band_eV": 2.35}, {"charges": "0/-2", "above_valence_band_eV": 1.27, "below_conduction_band_eV": 2.23}]}, "ground_state": {"method": "r²SCAN", "program": "our DFT code", "energy_above_hull_meV_per_atom": 0, "magnetic_order": "none"}, "notes_on_the_results": {"notes": ["VASP then ran HSE06 on seven of the defect's structures and on the perfect cell, with the atoms held. Those are the states that were stable in r²SCAN or might become so, and the hybrid hasn't tested any other charge. The valence-band top is the perfect cell's highest level, moved by r²SCAN's step from its k-point to the true top, and the gap of 3.5 eV is HSE06's by our DFT code.", "As the Fermi level rises through the gap, the defect's charge goes from +2 to 0, then −2. (+2/0) lies 1.15 eV above the valence-band top and 2.35 eV below the conduction-band bottom. It takes more than one electron at once (negative U), and there the charge +1 lies 0.56 eV higher. (0/−2) lies 1.27 eV above the valence-band top and 2.23 eV below the conduction-band bottom. It takes more than one electron at once (negative U), and there the charge −1 lies 0.25 eV higher.", "Counting from the valence-band top, the study from r²SCAN's energies, in the same gap, has (+2/−1) at 1.10 eV; (−1/−2) at 1.39 eV. That study's energy at a charge of −1 isn't plain r²SCAN's, whose self-interaction tends to spread a carrier. The trapped hole's energy is taken from its orbital, as calculated in the same structure without that carrier.", "At a charge of −2, it has 4 S at 2.32 to 2.41 Å, where Ge had 4 S at 2.19 to 2.23 Å. At a charge of 0, it has 4 S at 2.36 to 2.59 Å, where Ge had 4 S at 2.19 to 2.23 Å (of which 1 S is now 3.22 Å away), and lies 1.4 Å off the site, and one S atom has moved 1.0 Å off its site, and two S have formed a bond of 2.13 Å. At a charge of +2, it has 5 S at 2.35 to 2.66 Å, where Ge had 4 S at 2.19 to 2.23 Å (of which 1 S is now 3.85 Å away), and lies 1.6 Å off the site, and one S atom has moved 2.3 Å off its site, and two S have formed a bond of 2.07 Å.", "With self-interaction taken out, the study in r²SCAN traps a hole 1.39 eV from the valence-band top, at a charge of −1. Methods can differ by half an eV or more on such a carrier, even on one structure.", "HSE06 often makes so wide a gap too narrow, by a few tenths of an eV or, in the widest, by over 2 eV, so levels may lie further from one edge or both than is given, and one just inside the true gap may be missed."]}, "run_times": {"this_property": ["Our DFT code, r²SCAN single point (28 atoms, 18 k-points): 12 s on 4 vCPUs (AMD EPYC).", "Our DFT code, HSE06 single point with band energies (28 atoms, 18 k-points, bands at 1 k-point): 98 s on 32 vCPUs (AMD EPYC).", "Our DFT code, r²SCAN single point with band energies (28 atoms, 32 k-points, bands at 4 k-points): 22 s on 4 vCPUs (AMD EPYC).", "Our DFT code, r²SCAN DFPT Γ-point phonons, permittivity and Born charges with their ground state (28 atoms, 36 k-points, further k-points of its own for the field's response): 2.9 min on 16 vCPUs (AMD EPYC).", "pydefect, finite-size charge corrections, 42 runs: 2 to 6 s each on 4 vCPUs, summing to 2.0 min.", "Its runs, timed or not, include those on the perfect crystal, and the semilocal search for the defect's structures."]}}